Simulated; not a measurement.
{"formula": "Th3Si2", "space_group": "P4/mbm", "property": "relaxed structure and ground state", "method": {"name": "optB88-vdW", "program": "VASP 6.6.1", "in_general": "The crystal is relaxed with density functional theory in VASP, a plane-wave PAW code, using optB88-vdW, a nonlocal van der Waals functional, with spin. DFT starts from a learned potential's guess (PET-MAD or PET-OMat) where that lies near the starting structure, and from the starting structure too where the guess goes far. A few collinear magnetic orders are tried wherever a moment survives, and the relaxation keeps the starting symmetry unless such an order lowers it. All this is at 0 K, for perfectly ordered crystals, without zero-point energy, spin–orbit coupling or a Hubbard U. VASP gives the energies, forces and stresses, and our own optimiser moves the atoms and the cell, with the stress corrected for the finite cutoff."}, "notes": ["Thorium has no stable isotope, so this crystal is radioactive."], "values": {"volume_Å3_per_atom": 25.82, "density_g_per_cm3": 9.68, "formation_energy_eV_per_atom": -0.627, "band_gap_eV": 0.0, "magnetic_order": "none"}, "structure": {"cell": {"a": 7.868, "c": 4.171}, "sites": [["Th", "2a", 0, 0, 0], ["Th", "4h", 0.1811, 0.6811, 0.5], ["Si", "4g", 0.3866, 0.8866, 0]], "relaxed_in": "optB88-vdW", "starting_structure": "a calculated one from the Materials Project", "before_relaxation": {"space_group": "P4/mbm", "cell": {"a": 7.867, "c": 4.156}, "sites": [["Th", "2a", 0, 0, 0], ["Th", "4h", 0.1811, 0.6811, 0.5], ["Si", "4g", 0.3875, 0.8875, 0]]}}, "notes_on_the_results": {"notes": ["Relaxed Th₃Si₂: space group P4/mbm, 10 atoms in the primitive cell, 25.82 Å³ per atom, 9.68 g/cm³", "Neighbours: Th1 has 4 Si at 3.17 Å and 8 Th at 3.56 Å. Th2 has 6 Si (2 at 3.09 and 4 at 3.16 Å) and 4 Th at 3.56 Å. Si has 1 Si at 2.52 Å and 8 Th (2 at 3.09, 4 at 3.16 and 2 at 3.17 Å).", "Formation energy: −0.627 eV per atom, from fcc Th (space group Fm-3m) and Si (space group Fd-3m).", "Magnetism: no moments. No lower state came from starting with parallel spins.", "Band gap (optB88-vdW): none, so it is a metal. The density of states at the Fermi level, averaged over about 0.1 eV, is 0.93 per eV per atom."]}, "run_times": {"this_calculation": ["The learned potential PET-MAD, first guess at the structure, which DFT may not use (10 atoms): 13 s on 4 vCPUs (AMD EPYC).", "VASP, optB88-vdW single point, 4 runs (10 atoms): from 50 s (24 k-points, spin-polarised, light settings) to 1.9 min (180 k-points) on 16 vCPUs, summing to 5.9 min.", "The learned potential PET-OMat, finite-difference Hessian to precondition DFT's relaxation (10 atoms): 13 s on 4 vCPUs (Intel Xeon).", "VASP, optB88-vdW relaxation (10 atoms, 72 k-points, 4 steps): 5.6 min on 16 vCPUs (Intel Xeon).", "VASP, optB88-vdW single point with band energies (10 atoms, 180 k-points, bands at 72 k-points): 3.9 min on 16 vCPUs (Intel Xeon).", "Together these used 4.1 vCPU-hours."]}}